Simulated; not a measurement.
{"formula": "CdIn4As4Se", "space_group": "R3m", "property": "point defect", "of": {"defect": "As on Se's site"}, "method": {"name": "r²SCAN+rVV10 supercell at one k-point, searched from several starting structures in PBEsol, corrected for its size, and set against HSE06's band edges", "program": "VASP 6.6.1, with our DFT code for the band edges and the permittivity, and pydefect 0.10.1 for the correction"}, "notes": ["Only the nearest neighbours are listed, so longer bonds may be left out."], "caution": "Some of these results are doubtful; see the notes after them.", "values": {"host_band_gap_eV": 0.43, "stable_charges": [0, -1], "transition_levels": [{"charges": "0/-1", "above_valence_band_eV": 0.04, "below_conduction_band_eV": 0.39, "kind": "shallow acceptor"}], "formation_energy_with_fermi_level_at_valence_band_top_eV": {"0": 0.67, "-1": 0.71}, "formation_energy_with_fermi_level_in_mid_gap_eV": 0.5, "growth_for_these_energies": {"favours_the_defect": "most", "chemical_potentials_from_elements_at_0_K_eV": {"As": -0.1, "Se": -1.26}, "in_equilibrium_with": ["the phases into which the crystal would decompose, in its place", "solid CdSe from the Materials Project", "solid CdAs from the Materials Project"]}, "opposite_growth": {"chemical_potentials_from_elements_at_0_K_eV": {"As": -0.72, "Se": -1.31}, "in_equilibrium_with": ["the phases into which the crystal would decompose, in its place", "solid InAs from the Materials Project", "solid InSe from the Materials Project"], "adds_to_formation_energy_eV": 0.57}}, "structure": {"cell": {"a": 4.299, "c": 52.852}, "sites": [["Cd", "3a", 0, 0, 0], ["In", "3a", 0, 0, 0.1983], ["In", "3a", 0, 0, 0.3986], ["In", "3a", 0, 0, 0.5978], ["In", "3a", 0, 0, 0.7984], ["As", "3a", 0, 0, 0.049], ["As", "3a", 0, 0, 0.2484], ["As", "3a", 0, 0, 0.4488], ["As", "3a", 0, 0, 0.8486], ["Se", "3a", 0, 0, 0.6474]], "relaxed_in": "r²SCAN+rVV10", "starting_structure": "a calculated one, made by putting other elements into a structure from the Materials Project or the Crystallography Open Database and relaxing it with the learned potential PET-OMat"}, "ground_state": {"method": "r²SCAN+rVV10", "program": "our DFT code", "energy_above_hull_meV_per_atom": 8, "magnetic_order": "none"}, "notes_on_the_results": {"notes": ["Charges from +1 to −1 were calculated, in a supercell of 70 atoms whose images lie 11.4 Å apart. There, at one mean-value k-point, away from Γ, VASP relaxed ten defect structures with PBEsol, and then, with r²SCAN+rVV10, the best at each charge that the defect held. A relaxation stops, often at its first step in the second functional, once it is predicted to gain under 4 meV more in the first or 8 meV in the second, and that gain is counted. One that runs out of steps may have up to 50 meV left. The size correction (after Kumagai and Oba) uses a static permittivity of 12.9 to 13.0 by axis, from our DFT code's perturbation theory with r²SCAN. That functional gives this crystal a direct gap of only 0.16 eV, so the permittivity is a rough one, from a coarse k-mesh that avoids the points of high symmetry.", "Aligned by the mean electrostatic potential, HSE06's valence-band top lies 0.14 eV below r²SCAN+rVV10's, and its conduction-band bottom 0.16 eV above r²SCAN+rVV10's, whose gap is 0.13 eV with the supercell's settings. Unless it is said below, a deep level stays put while those edges move, so its depth changes by that edge's shift.", "The level (0/−1) is shallow: no deeper state of its hole was found by a search that began in PBEsol, and a hydrogen-like model with a calculated band mass of 0.5 free-electron masses binds it by roughly 0.041 eV.", "At a charge of −1, it has 1 In at 2.55 Å and 3 Cd at 2.58 Å, where Se had 1 In at 2.62 Å and 3 Cd at 2.68 Å.", "These energies put the crystal 8 meV per atom above its competing phases of other formulas, which is within the functional's error, so it is taken as level with them, which narrows the chemical potentials' range or fixes them.", "With the Fermi level at the valence-band top, the formation energy is 1.76 eV at a charge of +1. By these runs that charge is never stable, and in a larger cell the defect may not keep it.", "The remaining notes are on the crystal's structure and ground state.", "In r²SCAN+rVV10, a gap as narrow as this crystal's is often half the real one, or less."], "on_the_method": {"known_error": "This sort of defect wasn't checked systematically, but donors' levels deeper than 0.1 eV were 0.4 eV from measured ones on average, and anion vacancies' 0.6 eV; formation energies were 0.5 eV off for Schottky and Frenkel pairs, nearly all in halides, and a like calculation of neutral oxygen vacancies was 0.8 eV off."}}, "run_times": {"this_property": ["Our DFT code, r²SCAN single point, 2 runs (10 atoms): 9 s (49 k-points) and 22 s (169 k-points) on 4 vCPUs (AMD EPYC).", "Our DFT code, r²SCAN single point with band energies, 3 runs (10 atoms, 100 k-points): from 14 s (bands at 8 k-points) to 24 s (bands at 55 k-points) on 4 vCPUs (AMD EPYC), summing to 55 s.", "Our DFT code, HSE06 single point (10 atoms, 64 k-points): 96 s on 16 vCPUs (Intel Xeon).", "Our DFT code, HSE06 single point with band energies (10 atoms, 64 k-points, bands at 3 k-points): 1.9 min on 16 vCPUs (Intel Xeon 6975P-C).", "Our DFT code, r²SCAN single point with band energies (10 atoms, 100 k-points, bands at 4 k-points): 31 s on 4 vCPUs (Intel Xeon Platinum 8124M).", "Our DFT code, r²SCAN DFPT permittivity and Born charges with their ground state (10 atoms, 25 k-points): 6.9 min on 4 vCPUs (AMD EPYC).", "Our DFT code, r²SCAN DFPT Γ-point phonons with their ground state (10 atoms, 25 k-points): 43 min on 4 vCPUs (Intel Xeon Platinum 8488C).", "pydefect, finite-size charge corrections, 9 runs: 2 to 3 s each on 4 vCPUs (AMD EPYC), summing to 22 s.", "Its runs, timed or not, include those on the perfect crystal, and any on an element, but not those behind its hull of competing phases."]}}